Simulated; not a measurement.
{"material": "amorphous SiO₂/largely crystalline HfO₂ with an oxide layer of 50% Sc and 50% V", "family": "dipole layers between amorphous silica and largely crystalline hafnia", "design": {"dopant": "Sc", "codopant": "V", "share": 50}, "added_cations_1e14_per_cm2": {"Sc": 3.63, "V": 3.63}, "method": "Learned potentials made this structure. NEP89 quenched the two films, and PET-MAD relaxed them, and then, with every mass set to 25 u, melted the middle of the stack at 5000 K, held it at 3200 K for 4.5 ps, cooled it to 1400 K in 9 ps and then to 100 K, and relaxed it. r²SCAN at 500 eV (PAW, Γ point, dipole correction) then relaxed it for up to 12 steps, towards 0.12 eV/Å. Atoms tagged 0 stayed where the potentials put them, and those tagged 2 moved as one body. The undoped stacks' and crystalline oxides' values were calculated beforehand in the DFT code, with the same PAW files. A threshold shift is the vacuum step of a blank, which is the same stack with a layer of HfO₂, less this stack's.", "check_against_measurements": "This method missed its check: for six elements, differences between mean shifts were 0.32 V off, where 0.25 was allowed and predicting no change gives 0.44. That supports a large change's direction, and not its size. The other quantities are unchecked. Measured with Sc alone, in other stacks: −0.05 V for a whole film of its oxide, with fixed charge taken out (Adachi et al., ECS Transactions 11(4), 157, 2007). No measured shift was compared for V.", "limits": "There is no silicon channel, gate metal or fixed charge, and the layer was put at the interface by hand. The potentials have no explicit long-range electrostatics. PET-MAD's energies favour large dipoles more than r²SCAN's do, so it probably exaggerates differences between layers. The slab's free faces can set its gap. The melt's height is fixed by an assumed volume for each oxide, which the added thickness mostly repeats.", "note": "This is one small glass. Its step scatters from glass to glass by 0.6 to 1.2 V, depending on the layer, so only the mean of many is a prediction. A state's shares are as the DFT code divides it among the atoms, and another division would give other shares.", "zero_of_the_shifts": "The blank only adds HfO₂ to HfO₂, which should shift nothing, yet its vacuum step lies 0.26 ± 0.05 V from that of the stack with no layer, for an unknown cause. So the zero of these shifts is unsure by about that much, and those from the blank were mostly more negative than the measured ones. This layer's mean shift is negative from the blank and positive from the stack with no layer, so the calculation doesn't show which way it moves a threshold.", "threshold_shift_of_all_cells_V": {"mean": -0.174, "standard_error": 0.071, "cells": 126, "mean_from_the_stack_with_no_layer": 0.092}, "r2SCAN": {"vacuum_step_hafnia_less_silica_eV": -1.581, "slab_gap_eV": 1.615, "highest_filled_state_shares": {"O": 0.92, "Si": 0.0, "Hf": 0.03, "Sc": 0.03, "V": 0.01}, "lowest_empty_state_shares": {"O": 0.25, "Si": 0.01, "Hf": 0.0, "Sc": 0.0, "V": 0.73}, "threshold_shift_V": -0.099, "largest_force_left_eV_per_angstrom": 0.073, "dopants": {"Sc": {"effective_coordination_number": 4.72, "oxygen_bond_angstrom": 2.054, "share_of_its_oxygens_on_Si": 0.11, "share_of_its_oxygens_on_Hf": 0.83}, "V": {"effective_coordination_number": 3.79, "oxygen_bond_angstrom": 1.729, "share_of_its_oxygens_on_Si": 0.25, "share_of_its_oxygens_on_Hf": 0.62}}, "Si_O_Si_bridges": 44, "oxygens_on_one_Si": 8, "O_O_bonds": 0}, "structure_from_the_learned_potentials": {"cell_angstrom": [10.5, 10.5, 30.0], "elements": "O O Si O O Si O Si Si O O O Si O O O O O O O O O O Si O O O O O Si Si O Si Si O O O O Si O O O O Si Si O Si Si Si O O Si Si O Si O O O Si O O O Si O Si O O Si O O O Si O O Hf O O O Hf O Hf O O O O O O Hf O O Hf O O O O O Hf O Hf O Hf O Hf O Hf Hf O Hf Hf Hf O Hf O O Hf O O Hf O Hf O Hf O O O O O O O O Hf Hf O Hf O O O O Hf O Hf O O O O Sc V Sc V O O O O O Sc O O O O O O O O Sc V O O V", "tags": "101110010000011110111100011001100101111000100010100000101101001000011010121221211211122112111121122211222212222121212122112212211112111222211212111111111111111111111111", "positions_angstrom": [[6.69, 6.696, 11.482], [4.267, 9.809, 9.049], [2.184, 1.447, 11.998], [9.9, 3.904, 13.689], [3.253, 2.477, 12.679], [1.011, 0.326, 7.002], [6.202, 9.382, 7.128], [6.833, 10.406, 12.091], [4.406, 6.244, 7.47], [1.91, 1.123, 5.9], [3.037, 5.492, 7.861], [6.726, 3.792, 5.441], [10.164, 8.204, 6.889], [1.206, 6.498, 10.061], [7.65, 0.514, 13.338], [2.121, 10.461, 12.725], [8.55, 2.843, 11.818], [7.624, 4.59, 7.859], [2.245, 9.077, 10.513], [5.303, 9.986, 12.668], [5.147, 4.989, 13.125], [2.668, 1.12, 10.461], [8.337, 10.475, 8.119], [10.288, 6.881, 9.43], [7.386, 8.302, 9.168], [2.061, 4.019, 9.661], [7.613, 9.092, 11.6], [5.408, 3.419, 7.722], [9.9, 5.67, 8.424], [2.16, 8.962, 12.105], [6.348, 6.124, 13.0], [10.489, 1.35, 7.707], [3.357, 1.663, 6.427], [1.483, 5.068, 10.752], [8.288, 2.269, 6.787], [0.072, 4.458, 11.238], [2.41, 5.461, 12.038], [9.338, 5.376, 15.718], [7.678, 7.765, 10.688], [9.252, 4.658, 5.937], [2.946, 2.609, 7.708], [0.332, 9.541, 6.276], [5.75, 7.416, 13.895], [2.288, 4.052, 8.036], [7.985, 3.82, 6.469], [8.599, 2.178, 9.423], [7.551, 2.426, 10.617], [4.647, 9.438, 7.508], [2.788, 10.26, 9.565], [0.233, 6.815, 6.254], [1.908, 10.267, 8.226], [6.268, 4.406, 8.712], [8.918, 1.454, 8.025], [4.84, 5.424, 6.105], [8.645, 4.522, 14.568], [10.433, 8.205, 8.503], [1.883, 6.354, 14.528], [6.552, 3.656, 10.13], [7.622, 9.087, 7.782], [9.151, 7.093, 10.57], [4.16, 0.255, 6.655], [5.475, 5.844, 8.679], [10.061, 3.279, 12.216], [4.175, 7.852, 7.261], [10.364, 5.351, 6.892], [8.543, 8.26, 6.729], [1.026, 4.237, 7.035], [2.209, 6.741, 13.041], [4.914, 2.601, 14.965], [4.233, 2.712, 5.511], [6.777, 1.012, 10.884], [5.255, 3.833, 6.126], [7.792, 8.405, 16.704], [6.754, 0.802, 24.499], [6.842, 2.78, 20.382], [6.757, 4.302, 24.509], [1.503, 0.8, 24.5], [8.161, 8.373, 20.33], [2.798, 9.543, 24.13], [1.248, 5.444, 18.328], [4.612, 5.93, 20.021], [9.524, 2.55, 22.74], [5.607, 0.897, 20.924], [9.588, 8.414, 14.632], [5.856, 2.173, 18.706], [9.196, 7.802, 24.552], [6.802, 6.049, 22.547], [1.733, 1.821, 17.245], [2.78, 4.639, 20.131], [6.799, 9.552, 22.542], [1.141, 6.117, 20.314], [0.258, 0.81, 20.919], [0.525, 8.189, 16.75], [5.629, 7.626, 20.973], [6.803, 2.559, 22.545], [8.02, 0.468, 20.213], [4.341, 0.959, 19.105], [1.551, 6.046, 22.547], [2.801, 2.546, 24.133], [6.755, 7.803, 24.5], [6.413, 9.512, 20.388], [5.41, 4.233, 20.91], [8.05, 9.549, 24.126], [4.271, 9.545, 22.74], [0.137, 0.8, 23.026], [8.051, 2.548, 24.13], [3.488, 9.023, 14.997], [8.051, 6.049, 24.132], [2.8, 6.044, 24.135], [0.136, 7.799, 23.026], [3.944, 7.796, 24.557], [2.485, 9.253, 20.554], [3.949, 4.295, 24.559], [0.692, 2.094, 12.127], [5.385, 7.797, 23.029], [0.436, 8.033, 20.911], [4.273, 6.047, 22.746], [6.835, 1.568, 14.767], [1.503, 7.796, 24.502], [0.14, 4.3, 23.03], [0.403, 4.171, 20.889], [9.741, 9.717, 20.028], [9.195, 0.797, 24.551], [9.522, 9.55, 22.734], [5.122, 7.996, 17.045], [3.943, 0.791, 24.553], [1.553, 2.556, 22.546], [4.325, 9.479, 19.715], [0.482, 2.461, 18.695], [9.604, 6.104, 19.628], [9.544, 9.602, 16.131], [5.39, 4.299, 23.034], [2.273, 3.62, 16.656], [1.605, 2.402, 20.447], [2.909, 7.24, 20.255], [4.276, 2.549, 22.746], [1.549, 9.547, 22.543], [9.199, 4.297, 24.553], [5.385, 0.797, 23.027], [6.437, 6.008, 19.19], [7.769, 6.32, 20.524], [1.506, 4.299, 24.508], [9.375, 10.12, 18.172], [9.523, 6.049, 22.743], [8.15, 4.306, 20.762], [2.122, 9.295, 16.943], [4.725, 3.235, 13.41], [7.866, 1.028, 18.159], [6.271, 9.084, 16.81], [8.048, 0.693, 16.141], [1.052, 7.844, 12.518], [6.033, 2.507, 12.792], [8.22, 2.832, 18.774], [3.393, 7.952, 12.686], [9.592, 4.101, 19.26], [7.701, 5.513, 13.629], [5.86, 9.947, 15.22], [3.269, 0.499, 17.39], [0.835, 0.304, 16.226], [2.898, 0.861, 20.627], [2.987, 2.601, 18.828], [4.007, 5.459, 18.05], [6.279, 10.119, 18.308], [0.076, 6.866, 15.308], [2.673, 4.473, 18.183], [1.433, 9.558, 18.953], [7.74, 3.263, 15.029], [4.852, 8.923, 14.064]]}, "structure_after_r2SCAN": {"cell_angstrom": [10.5, 10.5, 30.0], "elements": "O O Si O O Si O Si Si O O O Si O O O O O O O O O O Si O O O O O Si Si O Si Si O O O O Si O O O O Si Si O Si Si Si O O Si Si O Si O O O Si O O O Si O Si O O Si O O O Si O O Hf O O O Hf O Hf O O O O O O Hf O O Hf O O O O O Hf O Hf O Hf O Hf O Hf Hf O Hf Hf Hf O Hf O O Hf O O Hf O Hf O Hf O O O O O O O O Hf Hf O Hf O O O O Hf O Hf O O O O Sc V Sc V O O O O O Sc O O O O O O O O Sc V O O V", "tags": "101110010000011110111100011001100101111000100010100000101101001000011010121221211211122112111121122211222212222121212122112212211112111222211212111111111111111111111111", "positions_angstrom": [[6.694, 6.765, 11.469], [4.267, 9.809, 9.049], [2.268, 1.481, 11.996], [9.99, 3.889, 13.706], [3.349, 2.507, 12.682], [1.011, 0.326, 7.002], [6.202, 9.382, 7.128], [6.962, 10.468, 12.095], [4.406, 6.244, 7.47], [1.91, 1.123, 5.9], [3.037, 5.492, 7.861], [6.726, 3.792, 5.441], [10.164, 8.204, 6.889], [1.223, 6.527, 10.043], [7.8, 0.628, 13.297], [2.235, 10.506, 12.749], [8.631, 2.902, 11.789], [7.624, 4.59, 7.859], [2.269, 9.108, 10.543], [5.452, 10.036, 12.706], [5.225, 5.057, 13.142], [2.717, 1.141, 10.454], [8.337, 10.475, 8.119], [10.288, 6.881, 9.43], [7.386, 8.302, 9.168], [2.081, 4.033, 9.662], [7.718, 9.148, 11.582], [5.408, 3.419, 7.722], [9.9, 5.67, 8.424], [2.262, 9.0, 12.138], [6.434, 6.178, 12.988], [10.489, 1.35, 7.707], [3.357, 1.663, 6.427], [1.553, 5.117, 10.746], [8.288, 2.269, 6.787], [0.158, 4.521, 11.287], [2.543, 5.517, 11.982], [9.513, 5.615, 15.57], [7.71, 7.805, 10.687], [9.252, 4.658, 5.937], [2.946, 2.609, 7.708], [0.332, 9.541, 6.276], [5.913, 7.471, 13.925], [2.288, 4.052, 8.036], [7.985, 3.82, 6.469], [8.599, 2.178, 9.423], [7.588, 2.476, 10.627], [4.647, 9.438, 7.508], [2.794, 10.272, 9.565], [0.233, 6.815, 6.254], [1.908, 10.267, 8.226], [6.268, 4.406, 8.712], [8.918, 1.454, 8.025], [4.84, 5.424, 6.105], [8.778, 4.658, 14.53], [10.433, 8.205, 8.503], [2.056, 6.375, 14.513], [6.571, 3.685, 10.138], [7.622, 9.087, 7.782], [9.167, 7.1, 10.578], [4.16, 0.255, 6.655], [5.475, 5.844, 8.679], [10.142, 3.31, 12.215], [4.175, 7.852, 7.261], [10.364, 5.351, 6.892], [8.543, 8.26, 6.729], [1.026, 4.237, 7.035], [2.383, 6.768, 13.028], [5.053, 2.643, 14.948], [4.233, 2.712, 5.511], [6.814, 1.062, 10.898], [5.255, 3.833, 6.126], [8.259, 8.619, 16.654], [7.246, 1.057, 24.42], [7.326, 3.028, 20.302], [7.249, 4.556, 24.43], [1.995, 1.055, 24.42], [8.628, 8.64, 20.218], [3.291, 9.797, 24.051], [1.721, 5.695, 18.268], [5.093, 6.18, 19.934], [10.016, 2.805, 22.661], [6.063, 1.147, 20.843], [9.864, 8.739, 14.501], [6.339, 2.378, 18.624], [9.688, 8.057, 24.472], [7.294, 6.303, 22.468], [2.202, 2.084, 17.14], [3.255, 4.864, 20.05], [7.291, 9.806, 22.463], [1.61, 6.373, 20.238], [0.728, 1.064, 20.83], [0.832, 8.444, 16.591], [6.122, 7.868, 20.891], [7.295, 2.813, 22.466], [8.462, 0.734, 20.126], [4.792, 1.178, 19.013], [2.043, 6.301, 22.468], [3.293, 2.8, 24.054], [7.247, 8.058, 24.422], [6.875, 9.764, 20.316], [5.886, 4.483, 20.829], [8.542, 9.803, 24.047], [4.763, 9.799, 22.661], [0.629, 1.054, 22.947], [8.544, 2.803, 24.051], [3.716, 9.109, 15.057], [8.543, 6.304, 24.053], [3.292, 6.298, 24.056], [0.628, 8.054, 22.947], [4.436, 8.051, 24.478], [2.923, 9.5, 20.472], [4.441, 4.549, 24.48], [0.773, 2.122, 12.12], [5.877, 8.051, 22.95], [0.915, 8.289, 20.838], [4.766, 6.301, 22.668], [7.019, 1.706, 14.729], [1.995, 8.05, 24.423], [0.632, 4.554, 22.951], [0.88, 4.427, 20.812], [10.193, 9.995, 19.916], [9.688, 1.051, 24.472], [10.014, 9.805, 22.655], [5.634, 8.114, 17.031], [4.436, 1.046, 24.474], [2.046, 2.81, 22.467], [4.771, 9.714, 19.649], [0.983, 2.75, 18.606], [10.081, 6.363, 19.552], [9.923, 9.9, 16.017], [5.882, 4.553, 22.954], [2.772, 3.887, 16.576], [2.09, 2.666, 20.356], [3.38, 7.484, 20.165], [4.768, 2.803, 22.667], [2.041, 9.802, 22.464], [9.691, 4.552, 24.474], [5.877, 1.051, 22.948], [6.922, 6.24, 19.113], [8.245, 6.579, 20.452], [1.998, 4.553, 24.429], [9.798, 10.428, 18.068], [10.016, 6.304, 22.664], [8.624, 4.565, 20.689], [2.441, 9.532, 16.876], [4.816, 3.296, 13.406], [8.256, 1.299, 18.066], [6.721, 9.252, 16.768], [8.314, 0.884, 16.046], [1.181, 7.854, 12.565], [6.141, 2.615, 12.768], [8.704, 3.077, 18.711], [3.523, 8.02, 12.705], [10.066, 4.364, 19.182], [7.821, 5.573, 13.531], [6.13, 10.058, 15.19], [3.677, 0.704, 17.314], [1.228, 0.584, 16.152], [3.345, 1.094, 20.525], [3.48, 2.85, 18.73], [4.483, 5.699, 17.974], [6.712, 10.329, 18.23], [0.261, 7.125, 15.161], [3.147, 4.718, 18.114], [1.831, 9.778, 18.876], [7.844, 3.439, 15.058], [5.084, 9.004, 14.13]]}, "run_times": ["melt and quench of 2 cells with the learned potential PET-MAD, 64 runs (168 atoms): 1,994 to 5,073 s each on 4 vCPUs (AMD EPYC, Intel Xeon).", "r²SCAN relaxation, 128 runs (168 atoms): 128 to 999 s each on 16 vCPUs (AMD EPYC, Intel Xeon).", "HSE06 single point, 4 runs (168 atoms): 721 to 1,553 s each on 16 vCPUs (AMD EPYC, Intel Xeon)."]}